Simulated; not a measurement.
{"formula": "Ta2NiS5", "space_group": "Cmcm", "property": "relaxed structure and ground state", "method": {"name": "PBEsol", "program": "dft", "in_general": "The crystal is relaxed with density functional theory in a plane-wave PAW code, using PBEsol, a GGA functional, with spin. DFT starts from a learned potential's guess (PET-MAD or PET-OMat) where that lies near the starting structure, and from the starting structure too where the guess goes far. A few collinear magnetic orders are tried wherever a moment survives, and the relaxation keeps the starting symmetry unless such an order lowers it. All this is at 0 K, for perfectly ordered crystals, without zero-point energy, spin–orbit coupling, a Hubbard U or long-range dispersion forces."}, "structure": {"cell": {"a": 3.361, "b": 12.49, "c": 14.967}, "sites": [["Ni", "4c", 0, 0.1984, 0.25], ["Ta", "8f", 0, 0.2787, 0.6071], ["S", "4c", 0, 0.8157, 0.25], ["S", "8f", 0, 0.0864, 0.1366], ["S", "8f", 0, 0.3506, 0.0504]], "relaxed_in": "PBEsol", "starting_structure": "a calculated one from the Materials Project", "before_relaxation": {"space_group": "Cmcm", "cell": {"a": 3.43, "b": 12.67, "c": 15.162}, "sites": [["Ni", "4c", 0, 0.1992, 0.25], ["Ta", "8f", 0, 0.2782, 0.609], ["S", "4c", 0, 0.8138, 0.25], ["S", "8f", 0, 0.0904, 0.1361], ["S", "8f", 0, 0.3467, 0.0501]]}}, "values": {"volume_Å3_per_atom": 19.64, "density_g_per_cm3": 6.14, "formation_energy_eV_per_atom": -0.985, "band_gap_eV": 0.0, "magnetic_order": "none"}, "notes_on_the_results": {"notes": ["Relaxed Ta₂NiS₅: space group Cmcm, 16 atoms in the primitive cell, 19.64 Å³ per atom, 6.14 g/cm³", "Neighbours: Ni has 4 S (2 at 2.20 and 2 at 2.23 Å) and 4 Ta at 2.74 Å [NiS₄ tetrahedron, angles 98 to 115°]. Ta has 6 S at 2.42 to 2.52 Å and 2 Ni at 2.74 Å [TaS₆ octahedron, angles 85 to 100°]. S1 has 2 Ni at 2.23 Å and 2 Ta at 2.44 Å. S2 has 1 Ni at 2.20 Å and 2 Ta at 2.42 Å. S3 has 3 Ta (2 at 2.48 and 1 at 2.52 Å). The shortest Ni–Ni distance is 3.36 Å and Ta–Ta 3.36 Å.", "The strongest bonds, judged by their lengths, form layers, and the shortest contact between those is S–S at 3.63 Å.", "Formation energy: −0.985 eV per atom, from ferromagnetic fcc Ni (space group Fm-3m), bcc Ta (space group Im-3m) and orthorhombic S₈ (space group Fddd).", "Magnetism: no moments. No lower state came from starting with parallel or opposed spins.", "Band gap (PBEsol): none, as the valence and conduction bands overlap, by at least 0.17 eV. The density of states at the Fermi level, averaged over about 0.1 eV, is 0.20 per eV per atom."]}, "run_times": {"this_calculation": ["PBEsol single point, 3 runs (16 atoms): from 11 s (40 k-points, spin-polarised) to 16 s (225 k-points, light settings) on 4 vCPUs (AMD EPYC), summing to 42 s.", "PBEsol single point, 8 runs (spin-polarised, light settings): from 7 s (16 atoms, 225 k-points) to 58 s (32 atoms, 80 k-points) on 16 vCPUs, summing to 3.0 min.", "PBEsol relaxation, 3 runs (16 atoms): from 10 s (324 k-points, 4 steps) to 24 s (225 k-points, 9 steps) on 16 vCPUs, summing to 51 s.", "PBEsol single point with band energies, 2 runs (16 atoms, 160 k-points): 15 s (bands at 147 k-points) and 27 s (bands at 430 k-points) on 16 vCPUs (Intel Xeon).", "PBEsol single point with band energies, 2 runs (16 atoms, 160 k-points): 12 s (bands at 26 k-points) and 13 s (bands at 25 k-points) on 4 vCPUs (AMD EPYC).", "Together these used 78 vCPU-minutes."]}}